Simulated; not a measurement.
{"formula": "Li3NbO4", "space_group": "I-43m", "property": "point defect", "of": {"defect": "interstitial Li"}, "method": {"name": "r²SCAN supercell at one k-point, searched from several starting structures in PBEsol, corrected for its size, and set against HSE06's band edges, with the energies of the states that are stable or nearly so from a larger supercell of 256 atoms", "program": "VASP 6.6.1, with our DFT code for the band edges and the permittivity, and pydefect 0.10.1 for the correction", "known_error": "This sort of defect wasn't checked systematically, but donors' levels deeper than 0.1 eV were 0.4 eV from measured ones on average, and anion vacancies' 0.6 eV; formation energies were 0.5 eV off for Schottky and Frenkel pairs, nearly all in halides, and a like calculation of neutral oxygen vacancies was 0.8 eV off; those tests had no larger supercell."}, "notes": ["Only its likeliest places were calculated, so a lower one may have been missed. Only the nearest neighbours are listed, so longer bonds may be left out. In such a compound of Nb, HSE06's gap may be too wide as well as too narrow, and the levels' depths err with it. The edges' error also passes into the formation energies of charged states, and of those with a shallow or localised carrier.", "The remaining notes are on the crystal's structure and ground state.", "In a wide-gap oxide of Ti, V, Nb, Ta, Mo or W, the gap in r²SCAN is typically 0 to 15% below the measured edge of absorption, by our tests."], "structure": {"cell": {"a": 8.397}, "sites": [["Li", "24g", 0.1211, 0.1211, 0.3937], ["Nb", "8c", 0.3594, 0.3594, 0.3594], ["O", "8c", 0.1134, 0.1134, 0.1134], ["O", "24g", 0.123, 0.123, 0.6372]], "relaxed_in": "r²SCAN", "starting_structure": "a measured one from the Crystallography Open Database"}, "values": {"host_band_gap_eV": 5.51, "stable_charges": [1, 0], "further_charges_may_be_stable": true, "transition_levels": [{"charges": "+1/0", "above_valence_band_eV": 4.58, "below_conduction_band_eV": 0.94, "kind": "electron localised at the defect"}], "formation_energy_with_fermi_level_at_valence_band_top_eV": {"+1": -3.04, "0": 1.53, "-1": 7.13}, "formation_energy_with_fermi_level_in_mid_gap_eV": -0.29, "growth_for_these_energies": {"favours_the_defect": "most", "chemical_potentials_from_elements_at_0_K_eV": {"Li": -0.9}, "in_equilibrium_with": ["solid Li₈Nb₂O₉ from the Materials Project", "solid LiNbO₂ from the Materials Project"]}, "opposite_growth": {"chemical_potentials_from_elements_at_0_K_eV": {"Li": -2.97}, "in_equilibrium_with": ["O₂ gas at 1000 K and 1 bar", "solid LiNbO₃ from the Materials Project"], "adds_to_formation_energy_eV": 2.07}, "unpaired_electrons": {"+1": 0, "0": 1}, "capture_of_a_carrier": {"charge_before": 0, "captures": "hole", "zero_phonon_line_eV": 4.58, "relaxation_energy_eV": 1.05, "mean_phonon_energy_meV": 74, "huang_rhys_factor": 14.3, "classical_barrier_to_nonradiative_capture_eV": 2.94, "emission_peak_if_radiative_eV": 3.52, "emission_width_at_300_K_eV": 0.7}}, "ground_state": {"method": "r²SCAN", "program": "our DFT code", "energy_above_hull_meV_per_atom": 0, "magnetic_order": "none"}, "notes_on_the_results": {"notes": ["Charges from +1 to −1 were calculated, in a supercell of 128 atoms whose images lie 11.9 Å apart. There, at one mean-value k-point, away from Γ, VASP relaxed 18 defect structures with PBEsol, and then, with r²SCAN, the best at each charge that the defect held. A relaxation stops, often at its first step in the second functional, once it is predicted to gain under 4 meV more in the first or 8 meV in the second, and that gain is counted. One that runs out of steps may have up to 50 meV left. The size correction (after Kumagai and Oba) uses a static permittivity of 17.3.", "Aligned by the mean electrostatic potential, HSE06's valence-band top lies 0.73 eV below r²SCAN's, and its conduction-band bottom 0.32 eV above r²SCAN's, whose gap is 4.47 eV with the supercell's settings. Unless it is said below, a deep level stays put while those edges move, so its depth changes by that edge's shift.", "With r²SCAN, VASP also relaxed the states that are stable or nearly so in a larger supercell, of 256 atoms whose images lie 14.5 Å apart, and corrected them likewise. That changed their energies by −0.02 eV at +1, −0.03 eV at 0 with the electron trapped and +0.07 eV at −1. The results include those changes, while the structures, the relaxation that follows a capture and any other state's energy are the first cell's. Counting from the valence-band top, the first cell alone gave (+1/0) at 4.59 eV; (0/−1) unsettled at 5.49 eV.", "At the level (+1/0) the electron is localised on a single Nb (one with 6 O neighbours). Its energy is taken from the orbital that it fills, in the distorted cell with that orbital empty, since r²SCAN would spread it out, and moves with the conduction-band bottom from r²SCAN to HSE06. It isn't known whether the defect can turn negative, since no starting structure put a second electron into the first one's distortion.", "At a charge of +1, it has 4 O at 1.84 Å and 4 Li at 2.13 Å. At a charge of 0 the defect has the localised electron. 59% of its orbital is on one Nb, with 13% on another Nb nearby. The first Nb's 6 bonds to O, of 1.89 to 2.19 Å, lengthen by between 0.01 and 0.09 Å.", "At a charge of −1 it or the atoms near it can rearrange, but the best such structure that was found misses being stable by 0.08 eV where it comes nearest: it has 4 O at 1.76 to 1.89 Å and 3 Li at 2.09 to 2.13 Å.", "From its element at 0 K, whatever else that would form, it costs 0.90 eV less.", "At a charge of 0 the defect can capture a hole from the valence-band top, which frees 4.58 eV. The atoms then move, by 1.9 amu^½ Å in mass-weighted distance, and give 1.05 eV to phonons, so the emission peaks at 3.52 eV. Of that relaxation, 0.35 eV is the correction for the cell's size, mostly for the ions' polarisation beyond it. The motion and its forces are only those within the cell. By the forces that set off that motion, the phonons' mean energy is 74 meV, and so the Huang–Rhys factor is 14. That makes the band 0.66 eV wide at half its height in the cold, and 0.70 eV at 300 K. The two states' parabolas cross 2.9 eV up, which is the classical barrier to capture without light. Any error in HSE06's gap passes into these energies. Stiff modes rule the phonons' mean energy, so the Huang–Rhys factor is a lower bound. The hole is taken from its band's edge, though by this method it first traps itself in this crystal, by 0.74 eV, which would lower the zero-phonon line by as much. In our tests in GaN, this method's emission peaks were 0.15 to 0.9 eV too low.", "By this method an electron also traps itself in the perfect crystal, by 0.64 eV, so no more than the rest of its depth binds it to the defect.", "O₂ is taken as no richer than at 1000 K and 1 bar, and all else is at 0 K. With the Fermi level less than 3.04 eV above the valence-band top its energy is below zero, so it would form until it had pushed the Fermi level back."]}, "run_times": {"this_property": ["Our DFT code, r²SCAN single point (32 atoms, 32 k-points): 11 s on 4 vCPUs (AMD EPYC).", "Our DFT code, HSE06 single point with band energies (32 atoms, 3×3×3 k-mesh, bands at 3 k-points): 59 s on 16 vCPUs (AMD EPYC).", "Our DFT code, r²SCAN single point with band energies (32 atoms, 4×4×4 k-mesh, bands at 4 k-points): 7 s on 4 vCPUs (AMD EPYC).", "Our DFT code, r²SCAN DFPT Γ-point phonons, permittivity and Born charges with their ground state (32 atoms, 32 k-points, further k-points of its own for the field's response): 29 s on 16 vCPUs (AMD EPYC).", "pydefect, finite-size charge corrections, 24 runs: 2 to 5 s each on 4 vCPUs (AMD EPYC), summing to 60 s.", "Its runs, timed or not, include those on the perfect crystal, and any on an element, but not those behind its hull of competing phases."]}}